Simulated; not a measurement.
{"formula": "Sr3Pt4Ge2", "space_group": "C2/m", "property": "relaxed structure and formation energy", "method": {"name": "r²SCAN", "program": "our DFT code", "known_error": "On alloys and other crystals with few anions or none in our tests, it missed measured formation enthalpies by 0.05 eV per atom and volumes by 1.5% on average. Its competing phases and elements may have used any of our builds. Put on one zero, their energies agreed within 0.13 meV per atom in nine of ten, but about one magnetic run in fifty ended in another state."}, "notes": ["A learned potential took the relaxation's first steps, and DFT finished it. No distortion of lower symmetry was looked for, except any that an order of spins or orbitals brings, so the crystal may be unstable against one.", "The values with spin–orbit coupling rest on a further run, with no atom moved. All the others leave it out. In our tests on six compounds, our DFT code and VASP differed by 0.01 eV per atom on average in the coupling's effect on the formation energy.", "The hull is built from a list of measured and predicted phases of these elements, in the same method. Most of those were relaxed by a learned potential and then loosely by DFT, which in a few left the potential's cell as it was.", "In our tests the cohesive energies of 22 transition metals missed by 0.4 eV per atom on average, and a compound carries its elements' errors in proportion.", "The states at the Fermi level are averaged over about 0.1 eV.", "A label such as Sr1 counts that element's sites, in the structure's order.", "The formation energy is relative to fcc Sr (ferromagnetic in r²SCAN, unlike the real metal; the moments lower that metal by about 8 meV per Sr atom), fcc Pt and diamond Ge.", "Our list of phases has no other structure of this formula, so none was compared."], "structure": {"cell": {"a": 11.527, "b": 4.301, "c": 9.147, "beta": 112.14}, "sites": [["Sr", "2a", 0, 0, 0], ["Sr", "4i", 0.3841, 0, 0.3071], ["Pt", "4i", 0.163, 0, 0.4279], ["Pt", "4i", 0.2777, 0, 0.9306], ["Ge", "4i", 0.3394, 0, 0.701]], "relaxed_in": "r²SCAN", "before_relaxation": {"source": "a calculated one from the Alexandria database", "space_group": "C2/m", "cell": {"a": 11.565, "b": 4.33, "c": 9.265, "beta": 112.25}, "sites": [["Sr", "2a", 0, 0, 0], ["Sr", "4i", 0.3836, 0, 0.3063], ["Pt", "4i", 0.1613, 0, 0.428], ["Pt", "4i", 0.2773, 0, 0.9301], ["Ge", "4i", 0.3396, 0, 0.7015]]}}, "values": {"formation_energy_eV_per_atom": -0.903, "energy_above_hull_meV_per_atom": 77, "cohesive_energy_eV_per_atom": 4.89, "band_gap_eV": 0.0, "states_at_fermi_level_per_eV_per_atom": 0.38, "unenhanced_sommerfeld_coefficient_mJ_per_K2_per_mol_of_atoms": 0.91, "density_g_per_cm3": 9.4, "volume_Å3_per_atom": 23.34, "magnetic_order": "none", "formation_energy_with_spin_orbit_eV_per_atom": -0.871, "band_gap_with_spin_orbit_eV": 0.0, "states_at_fermi_level_with_spin_orbit_per_eV_per_atom": 0.37, "dimensions_of_bonding": 3, "is_polar": false, "nearest_neighbours_Å": {"Pt–Ge": 2.45, "Sr–Pt": 3.13}, "neighbours": {"Sr1": "8 Pt (4 at 3.22, 2 at 3.49 and 2 at 3.65 Å) and 4 Ge at 3.42 Å", "Sr2": "8 Pt at 3.13 to 3.67 Å, 3 Ge (1 at 3.22 and 2 at 3.34 Å) and 1 Sr at 3.53 Å [1 more Ge at 3.83 Å]", "Pt1": "3 Ge (2 at 2.45 and 1 at 2.56 Å), 2 Pt at 2.90 Å and 6 Sr at 3.14 to 3.67 Å", "Pt2": "1 Ge at 2.46 Å, 2 Pt at 2.69 Å and 6 Sr at 3.13 to 3.49 Å", "Ge": "4 Pt (2 at 2.45, 1 at 2.46 and 1 at 2.56 Å) and 5 Sr (1 at 3.22, 2 at 3.34 and 2 at 3.42 Å) [1 more Sr at 3.83 Å]"}, "lowest_mixture_of_other_formulas": [{"formula": "SrPtGe", "space_group": "P2_13", "share_of_atoms": 0.667, "formation_energy_eV_per_atom": -0.996, "structure_is_from": "the Materials Project"}, {"formula": "SrPt2", "space_group": "Fd-3m", "share_of_atoms": 0.333, "formation_energy_eV_per_atom": -0.946, "structure_is_from": "the Materials Project"}], "energy_above_that_mixture_meV_per_atom": 77}, "notes_on_the_results": {"notes": ["No lower state came from starting with parallel spins."]}, "run_times": {"relaxation_and_ground_state": ["The learned potential PET-MAD, first guess at the structure, which DFT may not use (9 atoms): 19 s on 4 vCPUs (AMD EPYC).", "Our DFT code, r²SCAN single point, 2 runs (9 atoms): 13 s (180 k-points, light settings) and 15 s (48 k-points, spin-polarised) on 4 vCPUs (AMD EPYC).", "Our DFT code, r²SCAN single point, 3 runs (9 atoms): from 10 s (180 k-points, spin-polarised, light settings) to 11 s (480 k-points) on 16 vCPUs (AMD EPYC), summing to 31 s.", "Our DFT code, r²SCAN relaxation (9 atoms, 240 k-points, 6 steps): 16 s on 16 vCPUs (AMD EPYC).", "Our DFT code, r²SCAN single point with band energies (9 atoms, 240 k-points, bands at 282 k-points): 24 s on 16 vCPUs (AMD EPYC).", "Our DFT code, r²SCAN single point with density of states (9 atoms, 120 k-points, 960-point k-mesh for the density of states): 22 s on 16 vCPUs (AMD EPYC).", "Our DFT code, r²SCAN+SOC single point with density of states (9 atoms, 120 k-points, 960-point k-mesh for the density of states): 54 s on 16 vCPUs (AMD EPYC).", "Together these used 42 vCPU-minutes."]}}